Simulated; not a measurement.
{"formula": "Cs3Rb2PuF9", "space_group": "P-3m1", "property": "band gap", "method": {"name": "HSE06, without phonons or spin–orbit coupling", "program": "dft", "known_error": "We have no test on such magnets, and in our tests on four magnetic dioxides of actinides HSE06 missed the measured gap by 0.3 eV on average."}, "notes": ["Spin–orbit coupling, which is left out, splits a partly filled f shell, and may change this gap markedly.", "The remaining notes are on the crystal's structure and ground state.", "A partly filled 5f shell has several states in r²SCAN, and a calculation can end in one that is up to 0.1 eV per atom above the lowest, with another gap and another ranking of the magnetic orders.", "r²SCAN puts the filled 5f levels of plutonium too high and the empty ones too low, so the real gap may be much wider than r²SCAN's, as it was by 1.5 to 2 eV in our tests of three dioxides.", "r²SCAN can choose the wrong magnetic order, or give one to a crystal that really has none."], "caution": "The crystal's structure or ground state is in some doubt; see the notes after the results.", "values": {"band_gap_eV": 3.95, "gap_type": "direct", "valence_top_at": "A", "conduction_bottom_at": "A", "least_direct_gap_eV": 3.95, "band_gap_with_spin_orbit_eV": null}, "structure": {"cell": {"a": 7.06, "c": 8.781}, "sites": [["Cs", "1a", 0, 0, 0], ["Cs", "2d", "1/3", "2/3", 0.2283], ["Rb", "2d", "1/3", "2/3", 0.804], ["Pu", "1b", 0, 0, 0.5], ["F", "3e", 0.5, 0, 0], ["F", "6i", 0.1377, 0.8623, 0.6534]], "relaxed_in": "r²SCAN", "starting_structure": "a calculated one from the Alexandria database"}, "ground_state": {"method": "r²SCAN", "program": "dft", "energy_above_hull_meV_per_atom": 54, "band_gap_eV": 1.46, "band_gap_with_spin_orbit_eV": 1.52, "magnetic_order": "ferromagnetic", "kind_of_order_is_decided_in_this_method": false}, "notes_on_the_results": {"notes": ["Both edges belong to the majority spin.", "The valence bands are as high at Γ, to within 0.01 eV.", "HSE06 with spin–orbit coupling isn't set up here for magnets. The change that the coupling makes in r²SCAN would leave a gap of 4.00 eV, but what it does to this partly filled shell there needn't hold in HSE06.", "The remaining notes are on the crystal's structure and ground state.", "The ground state's moments on plutonium are the spins alone, without the orbital moments that spin–orbit coupling brings. The real moments on plutonium, and their order, may be quite different, or they may vanish.", "The magnetic order is undecided, since the lowest states are too close to rank with confidence. The spins lie 7.1 Å or more apart and hardly couple, so they would be paramagnetic at all but the lowest temperatures."]}, "run_times": {"this_property": ["HSE06 single point with band energies, 2 runs (15 atoms, 18 k-points, bands at 2 k-points, spin-polarised): 1.9 min each on 16 vCPUs (Intel Xeon).", "PBEsol+U single point, 2 runs (15 atoms, 9 k-points, spin-polarised): 7 to 8 s each on 4 vCPUs (AMD EPYC).", "PBEsol+U search for the lowest filling of the orbitals (15 atoms, 9 k-points, spin-polarised, light settings): 26 s on 4 vCPUs (AMD EPYC).", "Together these used 64 vCPU-minutes."]}}